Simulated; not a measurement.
{"formula": "Rb2TlAlCl6", "space_group": "P2_1/c", "property": "relaxed structure and formation energy", "method": {"name": "r²SCAN+rVV10", "program": "our DFT code"}, "notes": ["A learned potential took the relaxation's first steps, and DFT finished it. No distortion of lower symmetry was looked for, except any that an order of spins or orbitals brings, so the crystal may be unstable against one.", "The values with spin–orbit coupling rest on a further run, with no atom moved. All the others leave it out. In our tests on six compounds, our DFT code and VASP differed by 0.01 eV per atom on average in the coupling's effect on the formation energy.", "The hull is built from a list of measured and predicted phases of these elements, in the same method. Most of those were relaxed by a learned potential and then loosely by DFT, which in a few left the potential's cell as it was.", "Without spin–orbit coupling, which lowers free atoms of Tl, Pb, Bi and Po, the cohesive energy is too high.", "A label such as Cl1 counts that element's sites, in the structure's order.", "The formation energy is relative to bcc Rb, hcp Tl, fcc Al and Cl₂ molecules.", "Without spin–orbit coupling, the gap in r²SCAN+rVV10 of a halide of Tl or Pb is typically about 10% too narrow.", "With spin–orbit coupling a gap in r²SCAN+rVV10 is usually too narrow, so it needn't be nearer the real one than the gap without."], "values": {"formation_energy_eV_per_atom": -1.929, "energy_above_hull_meV_per_atom": 33, "cohesive_energy_eV_per_atom": 3.49, "band_gap_eV": 4.29, "gap_is_direct": false, "least_direct_gap_eV": 4.6, "density_g_per_cm3": 3.52, "volume_Å3_per_atom": 28.98, "magnetic_order": "none", "formation_energy_with_spin_orbit_eV_per_atom": -1.911, "band_gap_with_spin_orbit_eV": 4.01, "least_direct_gap_with_spin_orbit_eV": 4.32, "dimensions_of_bonding": 3, "is_polar": false, "nearest_neighbours_Å": {"Al–Cl": 2.33, "Tl–Cl": 3.05, "Rb–Cl": 3.25}, "neighbours": {"Rb": "8 Cl at 3.25 to 3.61 Å [1 more Cl at 4.07 Å]", "Tl": "6 Cl (2 at 3.05, 2 at 3.08 and 2 at 3.09 Å) [TlCl₆ octahedron]", "Al": "6 Cl (2 at 2.33, 2 at 2.34 and 2 at 2.35 Å) [AlCl₆ octahedron]", "Cl1": "1 Al at 2.33 Å, 1 Tl at 3.05 Å and 2 Rb at 3.28 and 3.30 Å", "Cl2": "1 Al at 2.34 Å, 1 Tl at 3.09 Å and 3 Rb (1 at 3.25, 1 at 3.51 and 1 at 3.61 Å)", "Cl3": "1 Al at 2.35 Å, 1 Tl at 3.08 Å and 3 Rb (1 at 3.35, 1 at 3.54 and 1 at 3.55 Å)"}, "lowest_mixture_of_other_formulas": [{"formula": "RbAlCl4", "space_group": "Pnma", "share_of_atoms": 0.6, "formation_energy_eV_per_atom": -2.105, "structure_is_from": "the Materials Project"}, {"formula": "RbCl", "space_group": "Pm-3m", "share_of_atoms": 0.2, "formation_energy_eV_per_atom": -2.282, "structure_is_from": "the Materials Project"}, {"formula": "TlCl", "space_group": "Pm-3m", "share_of_atoms": 0.2, "formation_energy_eV_per_atom": -1.214, "structure_is_from": "the Materials Project"}], "energy_above_that_mixture_meV_per_atom": 33}, "structure": {"cell": {"a": 7.219, "b": 7.633, "c": 12.802, "beta": 124.75}, "sites": [["Rb", "4e", 0.2755, 0.0672, 0.753], ["Tl", "2a", 0, 0, 0], ["Al", "2d", 0.5, 0, 0.5], ["Cl", "4e", 0.2081, 0.0154, 0.2849], ["Cl", "4e", 0.2671, 0.6618, 0.0366], ["Cl", "4e", 0.3781, 0.2381, 0.0386]], "relaxed_in": "r²SCAN+rVV10", "before_relaxation": {"source": "a calculated one from the Alexandria database", "space_group": "P2_1/c", "cell": {"a": 7.499, "b": 7.724, "c": 13.046, "beta": 124.76}, "sites": [["Rb", "4e", 0.2687, 0.0599, 0.7524], ["Tl", "2a", 0, 0, 0], ["Al", "2d", 0.5, 0, 0.5], ["Cl", "4e", 0.2075, 0.0188, 0.2883], ["Cl", "4e", 0.2839, 0.6682, 0.0406], ["Cl", "4e", 0.3799, 0.2439, 0.0433]]}}, "notes_on_the_results": {"notes": ["Through its 6 Cl, Tl shares corners with 6 Al. Through its 6 Cl, Al shares corners with 6 Tl. That count leaves out Rb.", "The RbCl in the mixture lies 5 meV per atom below its usual form, which is in space group Fm-3m (COD 9009736).", "Another structure of this formula, one from the Materials Project in space group Fm-3m, lies 20 meV per atom above the crystal.", "No moments survive from a start with parallel spins.", "The band gap is indirect, from Γ to the zone-boundary point k = (0.5, 0, −1). The least direct gap lies at the zone-boundary point k = (0.5, 0, −1). Here k is in the reciprocal axes of the conventional cell."], "on_the_method": {"known_error": "On compounds with a large volume per atom in our tests, it missed measured formation enthalpies by 0.06 eV per atom and volumes by 1.7% on average. Its competing phases and elements may have used any of our builds. Put on one zero, their energies agreed within 0.13 meV per atom in nine of ten, but about one magnetic run in fifty ended in another state."}}, "run_times": {"relaxation_and_ground_state": ["The learned potential PET-MAD, first guess at the structure, which DFT may not use (20 atoms): 9 s on 4 vCPUs (AMD EPYC).", "Our DFT code, r²SCAN+rVV10 single point (20 atoms, 18 k-points, spin-polarised): 10 s on 16 vCPUs (Intel Xeon).", "Our DFT code, r²SCAN+rVV10 single point (20 atoms, 12 k-points): 8 s on 4 vCPUs (Intel Xeon).", "Our DFT code, r²SCAN+rVV10 relaxation, 2 runs (20 atoms): 12 s (18 k-points, 6 steps) and 17 s (72 k-points, 2 steps) on 16 vCPUs (Intel Xeon).", "Our DFT code, r²SCAN+rVV10 single point with band energies, 2 runs (20 atoms, 24 k-points): 10 s (bands at 21 k-points) and 19 s (bands at 54 k-points) on 16 vCPUs (Intel Xeon).", "Our DFT code, r²SCAN+rVV10+SOC single point with band energies, 2 runs (20 atoms, 12 k-points): 25 s (bands at 13 k-points) and 28 s (with a search for the band edges over many further k-points) on 16 vCPUs (Intel Xeon).", "Together these used 33 vCPU-minutes."]}}